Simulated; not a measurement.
{"formula": "V2O5", "space_group": "Fdd2", "property": "surface energy and band edges", "of": {"face": "(1 1 1)", "terminations": ["VO, with O at 0.65 Å beneath it as cut", "O, with O at 0.08 Å, O at 0.42 Å, O at 0.51 Å and V at 1.21 Å beneath it as cut"]}, "method": {"name": "r²SCAN on a slab", "program": "dft"}, "notes": ["The cut breaks 1.7 V–O (1.77 Å) bonds per nm², for the two new faces together.", "The slab's two sides differ, so its energy and stress are their means, and any pair of numbers is in the order of the terminations.", "The slab is bare and stoichiometric. A learned potential (PET-OMat) chose its cut.", "The remaining notes are on the crystal's structure and ground state.", "In our tests on thirteen oxides of pentavalent V, the gap in r²SCAN was from 13% narrower than the measured one to 30% wider, and more often wider."], "caution": "Some of these results are doubtful; see the notes after them.", "structure": {"cell": {"a": 10.146, "b": 19.975, "c": 5.525}, "sites": [["V", "16b", 0.0423, 0.0802, 0], ["O", "8a", 0, 0, 0.1127], ["O", "16b", 0.1018, 0.372, 0.4539], ["O", "16b", 0.1345, 0.3213, 0.0006]], "relaxed_in": "r²SCAN", "starting_structure": "a calculated one from the Alexandria database", "slab": {"atoms": 70, "thickness_A": 23.6, "surface_cell": {"a": 5.78, "b": 10.36, "gamma": 82.7}}}, "values": {"mean_surface_energy_J_per_m2": null, "ionisation_energy_eV": null, "electron_affinity_eV": null}, "ground_state": {"method": "r²SCAN", "program": "dft", "energy_above_hull_meV_per_atom": 52, "magnetic_order": "none"}, "notes_on_the_results": {"notes": ["As cut, the slab has an electric field inside, from a polar cut or from charge that passes between its sides, and it wasn't relaxed. Another termination of this face needn't have one. Such a field tilts a slab's levels, and makes its energy depend on its thickness. So its figures are unreliable, and none is given as a value.", "The remaining notes are on the crystal's structure and ground state.", "The crystal lies 52 meV per atom above another structure of this formula, one from our own calculations in space group P4/n.", "Another structure of this formula, a measured one (COD 2020756) in space group Pmmn, lies 40 meV per atom below the crystal."], "on_the_method": {"known_error": "None applies, since it gives no value."}}, "run_times": {"this_property": ["The learned potential PET-OMat, first guess at the structure, which DFT may not use (14 atoms): 15 s on 4 vCPUs (Intel Xeon).", "The learned potential PET-OMat, screening and relaxations of candidate slabs, 4 runs (at most 128 atoms): from 4.6 min (1 face) to 11 min (13 faces) on 16 vCPUs, summing to 27 min.", "r²SCAN relaxation in a fixed cell, 5 runs (cell with vacuum): from 35 s (42 atoms, 6 k-points, 16 steps) to 2.8 min (42 atoms, 6 k-points, 21 steps) on 16 vCPUs, summing to 8.7 min.", "r²SCAN single point, 14 runs: from 8 s (42 atoms, 6 k-points, cell with vacuum) to 7.4 min (70 atoms, 60 k-points, cell with vacuum) on 16 vCPUs, summing to 25 min.", "r²SCAN single point, 5 runs (14 atoms): from 15 s (40 k-points) to 38 s (135 k-points) on 4 vCPUs (Intel Xeon), summing to 1.9 min.", "r²SCAN single point with band energies, 2 runs (70 atoms, cell with vacuum): 36 s (8 k-points, bands at 18 k-points) and 91 s (15 k-points, bands at 22 k-points) on 16 vCPUs (AMD EPYC).", "r²SCAN single point with band energies, 2 runs (14 atoms, bands at 1 k-point): 5 s (24 k-points) and 10 s (45 k-points) on 4 vCPUs.", "HSE06 single point with band energies (14 atoms, 24 k-points, bands at 2 k-points): 21 s on 16 vCPUs (AMD EPYC).", "HSE06 single point (42 atoms, 6 k-points, cell with vacuum): 92 s on 16 vCPUs (Intel Xeon).", "Together these used 17 vCPU-hours.", "These runs were for 5 cuts of its faces together."]}}